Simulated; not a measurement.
{"formula": "Ga2AsP", "space_group": "I-42d", "property": "lattice thermal conductivity", "of": {"temperature_K": 600}, "method": {"name": "the phonons' Boltzmann equation with three-phonon, four-phonon and isotope scattering, and wave-like tunnelling between branches, on forces from r²SCAN", "program": "The DFT code, phono3py 4.13 and FourPhonon 1.3, with our own scripts for the force constants", "known_error": "In our test of r²SCAN near 300 K on 44 crystals that are bonded in three dimensions, it lay typically 13% above single crystals' measured values and 50% above polycrystals', and one in ten was off by a factor of 2."}, "notes": ["As and P are ordered here on sites with like surroundings, over which a real sample may mix them at random. The conductivity is the ordered model's. Scattering by disorder is left out, so the disordered alloy's may be several times lower, above all where it mixes unlike masses.", "The conductivity is a mean over directions, for the perfect lattice as it is at 0 K, whether or not that survives to this temperature.", "The force constants were fitted to the forces in 140 randomly displaced supercells, with Born charges found by perturbation theory with r²SCAN.", "The strongest bonds set the cubic forces' share, which says little of a loosely held atom.", "The carriers' medians are weighted by the heat that each mode carries, and that of the free path needn't be the product of the other two. These medians follow whichever modes still carry the heat, so more scattering can raise them.", "Branches are counted from the lowest at each wavevector.", "The phonons' mesh has 1,210 wavevectors, and a listed mode's share of the heat is that of all its equivalent wavevectors together. The modes nearest Γ also stand for the longer waves that the mesh misses, so their shares, and those of the lowest frequencies, depend on the mesh. The four-phonon rates are sampled at random, so the lifetime and share of a mode that is scattered mostly that way can be far off.", "Tunnelling between branches is in the conductivity, and is left out of the shares of the heat and of the medians. Tunnelling isn't calculated again for any figure in grains, with one isotope or without four-phonon scattering.", "The grains' walls are taken to scatter every phonon.", "Wavevectors q are in the reciprocal axes of the conventional cell.", "The remaining notes are on the crystal's structure and ground state.", "The gap in r²SCAN is typically 20 to 30% too narrow, by our tests."], "values": {"conductivity_W_per_m_K": 18, "conductivity_by_axis_W_per_m_K": {"a": 18, "b": 18, "c": 18}, "isotopically_pure_conductivity_W_per_m_K": 18, "conductivity_in_100_nm_grains_W_per_m_K": 7.5, "lattice_thermal_diffusivity_mm2_per_s": 9.6, "isochoric_heat_capacity_MJ_per_m3_K": 1.88, "heat_carriers": {"median_free_path_nm": 200, "median_speed_km_per_s": 2.9, "median_lifetime_ps": 54, "percent_of_heat_capacity_that_carries_half_the_heat": 0.71}, "frequency_below_which_heat_is_carried_cm-1": {"50%": 54, "90%": 123}, "percent_of_heat_by_frequency_cm-1": {"0 to 40": 34, "40 to 60": 25, "60 to 80": 21, "80 to 100": 6, "100 to 120": 4, "120 to 140": 3, "140 to 160": 2, "160 to 180": 1, "over 180": 5}, "percent_of_heat_by_branch": {"1": 32, "2": 22, "3": 28, "4": 2, "5": 2, "6": 2, "7 to 24": 12}, "modes_that_carry_the_most_heat": [{"branch": 3, "at": "q = (1/11, 0, 0)", "equivalent_wavevectors": 4, "frequency_cm-1": 29, "speed_km_per_s": 5.2, "lifetime_ps": 310, "percent_of_heat": 6.5}, {"branch": 1, "at": "q = (1/11, 0, 1/5)", "equivalent_wavevectors": 8, "frequency_cm-1": 22, "speed_km_per_s": 2.6, "lifetime_ps": 370, "percent_of_heat": 3.7}, {"branch": 3, "at": "q = (0, 0, 1/5)", "equivalent_wavevectors": 2, "frequency_cm-1": 31, "speed_km_per_s": 5.1, "lifetime_ps": 310, "percent_of_heat": 3.6}, {"branch": 3, "at": "q = (1/11, 0, 1/5)", "equivalent_wavevectors": 8, "frequency_cm-1": 46, "speed_km_per_s": 5.4, "lifetime_ps": 82, "percent_of_heat": 3.4}, {"branch": 1, "at": "q = (1/11, 1/11, 0)", "equivalent_wavevectors": 4, "frequency_cm-1": 21, "speed_km_per_s": 2.6, "lifetime_ps": 480, "percent_of_heat": 2.3}, {"branch": 1, "at": "q = (2/11, 1/11, 1/5)", "equivalent_wavevectors": 16, "frequency_cm-1": 40, "speed_km_per_s": 2.9, "lifetime_ps": 110, "percent_of_heat": 2.0}, {"branch": 2, "at": "q = (1/11, 1/11, 1/5)", "equivalent_wavevectors": 8, "frequency_cm-1": 29, "speed_km_per_s": 2.8, "lifetime_ps": 190, "percent_of_heat": 1.9}, {"branch": 3, "at": "q = (1/11, 1/11, 0)", "equivalent_wavevectors": 4, "frequency_cm-1": 44, "speed_km_per_s": 5.5, "lifetime_ps": 90, "percent_of_heat": 1.8}], "heat_capacity_weighted_anharmonic_linewidth_percent_of_frequency": 1.3, "cubic_forces_at_classical_thermal_displacements_percent_of_harmonic": 23, "four_phonon_percent_of_heat_carrying_phonons_scattering": 16, "tunnelling_percent_of_conductivity": 1}, "structure": {"cell": {"a": 5.558, "c": 11.104}, "sites": [["Ga", "8d", 0.2621, 0.25, 0.125], ["As", "4a", 0, 0, 0], ["P", "4b", 0, 0, 0.5]], "relaxed_in": "r²SCAN", "starting_structure": "a calculated one from the Alexandria database"}, "ground_state": {"method": "r²SCAN", "program": "dft", "energy_above_hull_meV_per_atom": 3, "magnetic_order": "none"}, "notes_on_the_results": {"notes": ["The conductivity would be 20% higher without four-phonon scattering, and 1% lower in the relaxation-time approximation.", "Our own correction for the longest sound waves, which phono3py's mesh samples poorly, gives 13% of the conductivity.", "A separate calculation of its harmonic spectrum, by frozen waves, found no imaginary mode at its own wavevectors.", "The remaining notes are on the crystal's structure and ground state.", "An estimate puts this formula's other structure higher. It rests on a stored DFT result in the DFT code's r²SCAN+rVV10, shifted by a fit to the scale of the DFT code's r²SCAN. Only the shift depends on a structure that a learned potential relaxed."]}, "run_times": {"this_property": ["Drawing of randomly displaced supercells: 2 s on 4 vCPUs (Intel Xeon).", "r²SCAN single point, 66 runs: from 9 s (40 atoms, 9 k-points) to 26 s (40 atoms, 24 k-points) on 16 vCPUs (AMD EPYC), summing to 13 min.", "r²SCAN single point, 78 runs: from 13 s to 36 s (both of those: 32 atoms, 12 k-points) on 4 vCPUs (AMD EPYC), summing to 32 min.", "r²SCAN DFPT permittivity and Born charges with their ground state (8 atoms, 5×5×5 k-mesh, 8×8×8 k-mesh for the density and further k-points of its own for the field's response): 27 s on 16 vCPUs (AMD EPYC).", "phono3py and FourPhonon, phonon Boltzmann transport with three-phonon scattering and randomly sampled four-phonon processes, after a fit of force constants to given forces (8 atoms, 1,210 three-phonon q-points): 2.5 min on 16 vCPUs (AMD EPYC).", "Together these used 6.5 vCPU-hours."]}}